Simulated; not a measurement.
{"formula": "YZnAsO", "space_group": "P4/nmm", "property": "point defect", "of": {"defect": "N on O's site"}, "method": {"name": "HSE06 supercell at one k-point, with the atoms held where r²SCAN left them after a search in PBEsol, and corrected for its size", "program": "VASP 6.6.1, with our DFT code for the band gap and the permittivities, and pydefect 0.10.1 for the correction", "known_error": "Only two deep acceptors' levels were checked, which were 0.06 and 0.13 eV deeper than measured."}, "notes": ["Charges from +1 to −1 were calculated, in a supercell of 64 atoms whose images lie 11.1 Å apart. There, at one mean-value k-point, away from Γ, VASP relaxed nine defect structures with PBEsol, and then, with r²SCAN, the best at each charge that the defect held. A relaxation stops, often at its first step in the second functional, once it is predicted to gain under 4 meV more in the first or 8 meV in the second, and that gain is counted. One that runs out of steps may have up to 50 meV left. The size correction (after Kumagai and Oba) uses a static permittivity of 18 to 29 by axis.", "Only the nearest neighbours are listed, so longer bonds may be left out.", "A shallow level's depth isn't the hybrid's own, since the model takes its mass and permittivity from the study in r²SCAN.", "The remaining notes are on the crystal's structure and ground state.", "The gap in r²SCAN is typically 20 to 30% too narrow, by our tests."], "caution": "Some of these results are doubtful; see the notes after them.", "values": {"host_band_gap_eV": 1.79, "stable_charges": [0, -1], "transition_levels": [{"charges": "0/-1", "above_valence_band_eV": 0.0, "below_conduction_band_eV": 1.79, "kind": "shallow acceptor"}]}, "structure": {"origin_choice": 2, "cell": {"a": 3.938, "c": 8.88}, "sites": [["Y", "2c", 0.25, 0.25, 0.3783], ["Zn", "2a", 0.75, 0.25, 0], ["As", "2c", 0.25, 0.25, 0.8197], ["O", "2b", 0.75, 0.25, 0.5]], "relaxed_in": "r²SCAN", "starting_structure": "a calculated one from the Materials Project"}, "ground_state": {"method": "r²SCAN", "program": "our DFT code", "energy_above_hull_meV_per_atom": 0, "magnetic_order": "none"}, "notes_on_the_results": {"notes": ["VASP then ran HSE06 on two of the defect's structures and on the perfect cell, with the atoms held. Those are the states that were stable in r²SCAN or might become so, and the hybrid hasn't tested any other charge. The valence-band top is the perfect cell's highest level, moved by r²SCAN's step from its k-point to the true top, and the gap of 1.8 eV is HSE06's by our DFT code.", "As the Fermi level rises through the gap, the defect's charge goes from 0 to −1. (0/−1) is shallow: no deeper state of its hole was found, and a hydrogen-like model with a calculated band mass of 0.39 free-electron masses binds it by under 0.01 eV. No positive state was found to be stable in the gap.", "Counting from the valence-band top, the study from r²SCAN's energies, in the same gap, has (0/−1) shallow, under 0.01 eV from the valence-band top by a hydrogen-like model.", "At a charge of −1, it has 4 Y at 2.19 Å, where O had 4 Y at 2.25 Å.", "In HSE06 some of the charge is in a band at a charge of 0, so that state is left out.", "These further numbers aren't settled. A state at a charge of 0 isn't counted, since some of the charge is in a band. If it is counted, then by HSE06's own states, at 0 and −1, (0/−1) lies 0.17 eV above the valence-band top. The energy of so spread a hole depends on the cell. At its one k-point, the perfect crystal's highest filled level lies 0.08 eV below the valence-band top, and the hole gains up to 0.12 eV by exchange with itself."]}, "run_times": {"this_property": ["Our DFT code, r²SCAN single point (8 atoms, 64 k-points): 6 s on 4 vCPUs (AMD EPYC).", "Our DFT code, HSE06 single point with band energies (8 atoms, 64 k-points, bands at 1 k-point): 26 s on 16 vCPUs (AMD EPYC).", "Our DFT code, r²SCAN single point with band energies (8 atoms, 128 k-points, bands at 4 k-points): 5 s on 4 vCPUs (AMD EPYC).", "Our DFT code, r²SCAN DFPT Γ-point phonons, permittivity and Born charges with their ground state (8 atoms, 100 k-points, 500-point k-mesh for the density and further k-points of its own for the field's response): 59 s on 16 vCPUs (AMD EPYC).", "pydefect, finite-size charge corrections, 9 runs: 2 to 3 s each on 4 vCPUs, summing to 22 s.", "Its runs, timed or not, include those on the perfect crystal, and the semilocal search for the defect's structures."]}}